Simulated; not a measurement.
{"step": "Rh(EtCp)(cod)* + O* → Rh(cyclo[CCH2CH2CHCHCH2CH2CH])(EtCp)* + OH*", "covered_by": "O*, 14 in the cell, or 7.9 a nm²", "abbreviations": {"EtCp": "ethylcyclopentadienyl, C7H9", "cod": "1,5-cyclooctadiene, C8H12"}, "face": "Rh(211)", "about": "Part of a network of reactions for the thermal atomic layer deposition of Rh on itself. The slab was cut from the crystal at rev-vdW-DF2's lattice (a = 3.811 Å), and is 8.4 Å thick, with its lowest 50% of atoms held. It has (111) terraces three atoms wide, between (100) steps. In rev-vdW-DF2's tests of this slab with Cl, CO and an adatom, a finer k-mesh than the energies' moved an energy of adsorption by up to 0.02 eV (1.3%), a wider cell (where the site was the same) by 0.006 eV (0.4%), and more held layers by 0.03 eV (1.7%), where the percentages are of those energies' mean size. The clean slab has no moment in rev-vdW-DF2, but r²SCAN+rVV10 has a magnetic state that is 2 meV an atom lower, which isn't used.", "method": "Plane-wave PAW DFT in our DFT code. rev-vdW-DF2 made the structures and vibrations, from starts that learned potentials proposed, and r²SCAN+rVV10, optB88-vdW and RPBE are single points on those structures. optB88-vdW is close kin to rev-vdW-DF2, so their agreement shows little. RPBE has no dispersion, so it binds large fragments too weakly, to the slab and to each other. A star marks what is adsorbed. Energies are electronic, with no zero-point energy unless they say so. PET-MAD ran with D3 dispersion. The slab is Rh120, with its lowest 60 atoms held, in a cell of 1.78 nm² by 30 Å, with a dipole correction. Its k-mesh is 2×2 shifted for structures and 2×2 shifted for energies, which are extrapolated from a Gaussian smearing of 0.2 eV. Each energy had a search for lower electronic states. rev-vdW-DF2's also tested for a magnet, and the other methods have spin only where it found one. In a bond or a structure the slab's atoms are marked (s) and the layer's (l), and z is from the slab's highest atom under the layer alone. Atoms count as bonded within 1.22 times the sum of their covalent radii plus 0.1 Å, and hollows of different stacking aren't told apart. Wavenumbers are with the slab held still, so by the reduced mass the stretch of a bond to one of its atoms is too low, by up to about half where that atom is much the lighter. The layer is held still too, so the stretch of a heavy atom's bond to one of its light atoms can be several times too low. The layer's copies are spectators, and whatever the equation names is added to them. Every structure has that same count, which stay whole on the slab but are arranged anew, and its energy is taken against the layer alone, as its own search arranged it, which needn't be the lowest way. What is added can squeeze the spectators into the rest of a small cell, which can cost more than on a wide face at this coverage. Only a metal atom that is added, bare or in a complex, may bond to spectators, and not if one of its ligands is their like. Any other bond to one counts as another species, and so as another step. Whether such a layer would form, or last at a process's temperature, isn't tested here. Each reactant and product is at its lowest found, in a cell of its own with the whole layer. But Rh(EtCp)(cod)* was sought by landing the free molecule, so a lower form may lie behind a barrier. A path may pass through such a form, and the values still count from the given one.", "the_layer_alone_in_rev-vdW-DF2": {"copies_by_their_bonds": {"O to 3 Rh": 13, "O to 2 Rh": 1}}, "search": "The learned potential PET-MAD began 18 scans and 40 guesses with the bonds half made, tried tops in 64 further arrangements of the spectators, and refined the lowest. A further search put DFT's top on the clean face among the spectators. DFT tried only the lowest few paths, and a lower one may exist. Moves between sites, of the spectators too, are taken to be faster than the step.", "known_errors": ["Against 15 barriers of small molecules on Ru, Rh, Ir and NiAl, derived from measurements (three are those of functionals that match molecular beams, one of them RPBE), the mean absolute error was 0.41 eV (46% of the mean size) in rev-vdW-DF2, 0.50 (55%) in r²SCAN+rVV10, 0.35 (39%) in optB88-vdW and 0.16 (18%) in RPBE. On average rev-vdW-DF2 put the 7 from the gas 0.56 eV (77%) too low, the 5 splittings on the surface 0.29 eV (31%) too low and the 3 recombinations 0.28 eV (22%) too high. In rev-vdW-DF2, 29 differences between them of over 0.2 eV (0.87 on average) were 58% off, and 86% had the right sign. So rev-vdW-DF2 missed our pass mark (0.2 eV and 25%, with differences under 50% off and 85% right in sign). RPBE met it. Trends between faces are barely tested. No measured case had a halogen, a precursor or a large ligand, or was on Mo or a silicide.", "In all 26 whole reactions that were checked against tabulated enthalpies (of metal halides, carbonyls and RuO₄), all four methods put the way from the gaseous precursor to the film too far uphill, by a mean 1.6 to 1.9 eV a molecule (47% to 57% of the mean size). Their spread doesn't show this error, and how it's shared among the steps is unknown.", "That check is of clean faces. Among spectators only two values were checked, water's binding among O on Ru and CO's barrier to burning among O on Rh (with 0.44 of a layer, against the measured 0.5), and the mean absolute error was 0.18 eV (20% of the mean size) in rev-vdW-DF2, 0.33 (37%) in r²SCAN+rVV10, 0.18 (21%) in optB88-vdW and 0.27 (30%) in RPBE. These are too few for a pass.", "A lower arrangement may exist. A fragment that is no step's reactant has seldom had such a start.", "Of 161 random states and tops on covered faces, a search twice as long from another seed found one lower by over 0.1 eV for 29 (18%), by 1.12 eV at most, and only a higher one for 25. It found one for 1 of the 2 that had none.", "In 14 random cases with no spin in the narrower cells, VASP's r²SCAN+rVV10 gave the saddles' heights over their two ends within 0.008 eV of this program's on average (1.0% of their mean size), and 0.04 eV at worst."], "outcome": "The top is a saddle that was converged on DFT's forces, with a negative curvature along its mode. DFT relaxations from its two sides gave the structures before and after it. Those could stop at 0.05 eV/Å, so either may be a shelf and no true minimum.", "top_above_the_reactants_eV": {"covered": {"rev-vdW-DF2": 1.71, "r²SCAN+rVV10": 1.63, "optB88-vdW": 1.73, "RPBE": 2.06, "range": "0.43 eV, 24% of their mean size (0.10 eV without RPBE)"}, "clean": {"rev-vdW-DF2": 0.8, "r²SCAN+rVV10": 0.83, "optB88-vdW": 0.87, "RPBE": 1.03}}, "rise_of_the_top_from_the_clean_face_eV": {"rev-vdW-DF2": 3.48, "r²SCAN+rVV10": 3.64, "optB88-vdW": 3.02, "RPBE": 1.97, "range": "1.67 eV, 55% of their mean size (0.62 eV without RPBE)", "signs": "agree"}, "rates": {"about": "By transition-state theory, at kT/h over the highest in free energy of the top and the two sides, with no tunnelling, diffusion or count of equivalent paths. Where two fragments meet, a constant is per site, and is to be multiplied by both coverages. The adsorbate's atoms vibrate harmonically on a rigid slab, with imaginary modes and those under 50 cm⁻¹ raised to that, which understates the entropy of what is loosely bound. They leave out the layer's own vibrations and the entropy of its arrangements. The products apart have no energy here, so no rise to them is counted.", "°C": [200, 300, 400], "forward": {"rev-vdW-DF2_zero_point_change_to_the_top_eV": -0.15, "rev-vdW-DF2_prefactor_over_the_top_at_300_°C_per_s": "4.4e+12", "log10_rate_constant_per_s": {"rev-vdW-DF2": [-4.0, -1.0, 1.0], "r²SCAN+rVV10": [-3.1, -0.3, 1.6], "optB88-vdW": [-4.2, -1.2, 0.9], "RPBE": [-7.7, -4.1, -1.6], "range": [4.6, 3.8, 3.2], "range_without_RPBE": [1.1, 0.9, 0.7]}}}, "in_rev-vdW-DF2": {"apart": {"Rh(EtCp)(cod)*": "C to 1 Rh", "O*": "O to 3 Rh"}, "along_the_path": {"before": {"eV_against_the_top_on_the_structures_mesh": -0.5, "parting_C28–H29_Å": 1.16, "forming_H29–O38_Å": 2.07, "bonded": "C to 1 Rh; O to 3 Rh"}, "top": {"eV_against_the_top_on_the_structures_mesh": 0.0, "parting_C28–H29_Å": 1.47, "forming_H29–O38_Å": 1.25, "bonded": "C to 1 Rh; O to 3 Rh"}, "after": {"eV_against_the_top_on_the_structures_mesh": -0.39, "parting_C28–H29_Å": 2.45, "forming_H29–O38_Å": 0.99, "bonded": "C to 1 Rh; O to 3 Rh"}}, "at_the_top": {"bonds_to_the_slab_Å": {"C28–Rh(s)": [2.14], "O38–Rh(s)": [2.05, 2.06, 2.11]}, "own_bonds_Å": {"C2–C6": 1.53, "Rh1–C9": 2.27, "C6–C9": 1.5, "Rh1–C10": 2.2, "C9–C10": 1.44, "Rh1–C12": 2.28, "C10–C12": 1.44, "Rh1–C14": 2.31, "C12–C14": 1.41, "Rh1–C16": 2.25, "C9–C16": 1.43, "C14–C16": 1.45, "Rh1–C18": 2.15, "Rh1–C20": 2.17, "C18–C20": 1.42, "C20–C22": 1.52, "C22–C25": 1.54, "Rh1–C28": 2.22, "C25–C28": 1.52, "Rh1–C30": 2.15, "C28–C30": 1.43, "C30–C32": 1.53, "C18–C35": 1.51, "C32–C35": 1.53, "H29–O38": 1.25}, "bader_charge_e": -0.21, "bader_charges_e": {"Rh1": 0.5, "C2": 0.03, "C6": 0.07, "C9": -0.05, "C10": -0.1, "C12": -0.09, "C14": -0.07, "C16": -0.11, "C18": -0.07, "C20": -0.08, "C22": 0.05, "C25": 0.05, "C28": -0.3, "C30": -0.1, "C32": 0.04, "C35": 0.06, "O38": -0.9}, "work_function_eV": {"the_layer_alone": 5.82, "with_it": 4.39}, "wavenumbers_cm-1": "1317i 32 34 41 45 79 85 91 104 127 156 165 167 204 220 235 256 284 294 314 329 348 352 362 376 414 419 434 468 485 520 560 571 579 643 679 687 763 776 785 795 812 822 838 843 858 873 879 892 897 903 963 968 973 982 996 1002 1017 1030 1043 1051 1053 1067 1073 1116 1149 1164 1189 1198 1210 1217 1224 1250 1252 1282 1284 1301 1315 1319 1339 1355 1356 1368 1376 1389 1421 1424 1425 1436 1440 1446 1453 1463 1469 2890 2908 2919 2931 2942 2949 2953 2958 2972 2991 2994 2996 3012 3022 3023 3041 3122 3136 3146 3152", "to_the_nearest_spectators_Å": ["H17–O(l) 2.14", "H34–O(l) 2.60", "O38–O(l) 2.68"], "structure_Å": "Rh1 0.00 0.00 3.72; C2 -3.28 1.71 2.94; H3 -2.44 2.36 3.18; H4 -4.20 2.30 2.97; H5 -3.14 1.36 1.90; C6 -3.37 0.53 3.91; H7 -3.44 0.90 4.95; H8 -4.30 -0.03 3.72; C9 -2.23 -0.45 3.83; C10 -1.52 -1.03 4.93; H11 -1.69 -0.79 5.98; C12 -0.64 -2.06 4.45; H13 0.00 -2.69 5.06; C14 -0.74 -2.08 3.05; H15 -0.19 -2.72 2.36; C16 -1.69 -1.05 2.66; H17 -1.98 -0.83 1.64; C18 0.42 1.28 5.39; H19 -0.19 0.94 6.24; C20 1.58 0.52 5.11; H21 1.76 -0.36 5.74; C22 2.82 1.13 4.48; H23 2.90 2.18 4.80; H24 3.71 0.62 4.87; C25 2.83 1.04 2.94; H26 3.39 1.89 2.50; H27 3.37 0.13 2.64; C28 1.43 0.98 2.34; H29 0.92 -0.31 1.87; C30 0.36 1.86 2.70; H31 -0.46 1.95 1.98; C32 0.59 3.07 3.59; H33 1.64 3.39 3.51; H34 -0.02 3.91 3.23; C35 0.22 2.74 5.05; H36 0.79 3.38 5.76; H37 -0.84 2.98 5.21; O38 0.86 -0.94 0.79; Rh(s) 1.77 0.82 0.23; Rh(s) -0.27 -0.73 -0.91; Rh(s) 2.52 -1.99 0.03; O(l) -1.60 0.49 0.00; O(l) -0.24 4.47 0.69; O(l) 1.57 -3.52 0.70"}}, "notes": ["Rh(EtCp)(cod)* is bound differently on the clean face (Rh to 5 Rh; C to 1 Rh (×5)), so the two faces' values are of unlike states.", "Some of the clean face's values are from a cell of another width.", "The two faces' tops are bound in unlike ways, so their difference includes a change of path."], "doubts": ["Some of these results are doubtful; see the notes after them."], "notes_on_the_results": {"doubts": ["Rh(EtCp)(cod)* on the clean face has a ring that lies on the slab, and holds its Rh by only one carbon, so it's well on the way to splitting.", "In rev-vdW-DF2 1 of 5 starts of Rh(EtCp)(cod)* on the clean face didn't stay as they were. The lowest of those became Rh(cod)* + (EtCp)*, 1.08 eV below the given state, which may be short-lived.", "The top, with the layer, moves an atom of the slab by about 0.77 Å, so it doesn't simply lie on the face as that was cut."]}, "run_times": ["a search for a fragment's layers with the learned potential PET-MAD (160 atoms): 5,590 s on 16 vCPUs (Intel Xeon).", "anneals by molecular dynamics, and relaxations with a learned potential, and not DFT (134 atoms): 45 s on one shared H100.", "relaxations with a learned potential, and not DFT (134 atoms): 1 s on one shared H100.", "rev-vdW-DF2 relaxation of a slab in our DFT code, 5 runs (134 atoms): 206 to 1,100 s each on 16 vCPUs (AMD EPYC, Intel Xeon).", "rev-vdW-DF2 single point on a slab in our DFT code, with a search for lower electronic states, 3 runs (134 atoms): 123 to 808 s each on 16 vCPUs (AMD EPYC, Intel Xeon).", "a search for a fragment's poses with the learned potential PET-MAD (157 atoms): 3,440 s on 16 vCPUs (AMD EPYC).", "a search for a step's saddles with the learned potential PET-MAD, 3 runs (158 to 172 atoms): 1,056 to 5,236 s each on 16 vCPUs (AMD EPYC, Intel Xeon).", "a search for a fragment's poses among spectators with the learned potential PET-MAD (171 atoms): 2,919 s on 16 vCPUs (AMD EPYC).", "rev-vdW-DF2 search for a saddle and its ends in our DFT code, with the learned potential PET-MAD choosing the steps, 3 runs (172 atoms): 2,657 to 2,839 s each on 16 vCPUs (AMD EPYC, Intel Xeon).", "r²SCAN+rVV10 single point on a slab in our DFT code, with a search for lower electronic states, 2 runs (134 to 172 atoms): 617 to 679 s each on 16 vCPUs (AMD EPYC, Intel Xeon).", "optB88-vdW single point on a slab in our DFT code, with a search for lower electronic states, 2 runs (134 to 172 atoms): 181 to 192 s each on 16 vCPUs (AMD EPYC, Intel Xeon).", "RPBE single point on a slab in our DFT code, with a search for lower electronic states, 2 runs (134 to 172 atoms): 86 to 133 s each on 16 vCPUs (AMD EPYC).", "a run of our DFT code that needed more memory (172 atoms): 3,178 s on 16 vCPUs (Intel Xeon).", "rev-vdW-DF2 single point on a slab in our DFT code, with a search for lower electronic states (172 atoms): 606 s on 32 vCPUs (Intel Xeon).", "rev-vdW-DF2 force constants of an adsorbate by finite differences in our DFT code, 7 runs (172 atoms): 1,867 to 5,480 s each on 16 vCPUs (AMD EPYC, Intel Xeon)."]}